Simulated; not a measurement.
{"formula": "KTi(SO4)2·H2O", "space_group": "P2_1/m", "property": "a calculation that gave no result", "of": {"calculation": "magnetocrystalline anisotropy", "settings": {"functional": "r2SCAN", "self-consistent": false}}, "method": {"name": "magnetocrystalline anisotropy, for the crystal as relaxed in r²SCAN+U (U = 1.4 eV on Ti)", "program": "dft"}, "notes": ["The remaining notes are on the crystal's structure and ground state.", "r²SCAN+U can choose the wrong magnetic order, or give one to a crystal that really has none.", "A U can give moments to a compound with one d electron that really has none, as it does the metal SrVO₃, and VO₂, whose ions really pair."], "caution": "The crystal's structure or ground state is in some doubt; see the notes after the results.", "structure": {"cell": {"a": 7.642, "b": 5.292, "c": 9.101, "beta": 101.56}, "sites": [["K", "2e", 0.0722, 0.25, 0.2183], ["Ti", "2e", 0.586, 0.25, 0.2342], ["H", "2e", 0.4775, 0.25, 0.5027], ["H", "2e", 0.6931, 0.25, 0.5363], ["S", "2e", 0.165, 0.25, 0.644], ["S", "2e", 0.6653, 0.25, 0.8854], ["O", "2e", 0.2496, 0.25, 0.514], ["O", "2e", 0.5625, 0.25, 0.0064], ["O", "2e", 0.5854, 0.25, 0.4593], ["O", "2e", 0.8567, 0.25, 0.9383], ["O", "2e", 0.9715, 0.25, 0.6079], ["O", "4f", 0.2267, 0.023, 0.7416], ["O", "4f", 0.3887, 0.523, 0.2116]], "relaxed_in": "r²SCAN+U (U = 1.4 eV on Ti)", "starting_structure": "a measured one from the Crystallography Open Database"}, "ground_state": {"method": "r²SCAN+U", "program": "dft", "energy_above_hull_meV_per_atom": 4, "magnetic_order": "ferromagnetic", "kind_of_order_is_decided_in_this_method": false}, "notes_on_the_results": {"notes": ["The anisotropy is not settled, since second variation couldn't be solved, and self-consistent runs alone aren't made for an order of so low a symmetry. The finest k-mesh has 50 points, with a smearing of 0.05 eV.", "The remaining notes are on the crystal's structure and ground state.", "The magnetic order is undecided, since the lowest states are too close to rank with confidence.", "The gap depends on the order: in r²SCAN+U and on the same k-points, another state, with opposed spins and no net moment, has a gap that is 0.18 eV wider."]}, "run_times": {"this_calculation": ["r²SCAN single point with force-theorem magnetic anisotropy, stopped by an error (30 atoms, 45 k-points, spin-polarised): 47 s on 16 vCPUs (AMD EPYC).", "r²SCAN single point, 2 runs (30 atoms, spin-polarised): 16 s (45 k-points) and 22 s (50 k-points) on 16 vCPUs (AMD EPYC).", "pymatgen, Ewald sums of magnetic dipoles: 1 s on 4 vCPUs (Intel Xeon).", "Together these used 23 vCPU-minutes."]}}